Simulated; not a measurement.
{"formula": "Cs3Pm2SmTe6", "space_group": "C2/m", "property": "relaxed structure and formation energy", "method": {"name": "r²SCAN+rVV10", "program": "our DFT code"}, "notes": ["A learned potential took the relaxation's first steps, and DFT finished it. No distortion of lower symmetry was looked for, except any that an order of spins or orbitals brings, so the crystal may be unstable against one.", "The values with spin–orbit coupling rest on a further run, with no atom moved. All the others leave it out. In our tests on six compounds, our DFT code and VASP differed by 0.01 eV per atom on average in the coupling's effect on the formation energy.", "The hull is built from a list of measured and predicted phases of these elements, in the same method. Most of those were relaxed by a learned potential and then loosely by DFT, which in a few left the potential's cell as it was.", "The density takes Pm's mass number as 145.", "A label such as Cs1 counts that element's sites, in the structure's order.", "The formation energy is relative to bcc Cs, double hcp Pm, rhombohedral Sm and trigonal Te.", "Our list of phases has no other structure of this formula, so none was compared.", "Pm and Sm are calculated as trivalent, with their 4f electrons held in the core, so those moments and levels are left out. Their PAW files are pslibrary's, regenerated with an added f projector that was set by agreement with VASP.", "Holding 4f in the core leaves false steps in formation energy from one lanthanide to the next. The energy above the hull mostly cancels these steps. A frozen 4f shell overstates the lanthanides' contraction. In our r²SCAN tests against measured cells, insulators' volumes were typically 2% too large with Pr or Nd and 1 to 2% too small with Dy to Tm, against 0.5% too large with Y, La or Lu. Sm's empty 4f level may really lie below the conduction band, and narrow the gap.", "Promethium has no stable isotope, so this crystal is radioactive.", "The gap in r²SCAN+rVV10 is typically 20 to 30% too narrow, by our tests.", "With spin–orbit coupling a gap in r²SCAN+rVV10 is usually too narrow, so it needn't be nearer the real one than the gap without.", "Its values with spin–orbit coupling are our DFT code's without it, plus the changes that VASP finds in r²SCAN, since our DFT code can't add it with our PAW files that hold 4f electrons in the core."], "structure": {"cell": {"a": 7.944, "b": 13.759, "c": 9.262, "beta": 106.61}, "sites": [["Cs", "2a", 0, 0, 0], ["Cs", "4g", 0, 0.3328, 0], ["Pm", "4h", 0, 0.1666, 0.5], ["Sm", "2d", 0, 0.5, 0.5], ["Te", "4i", 0.2334, 0, 0.6958], ["Te", "8j", 0.2311, 0.3341, 0.6955]], "relaxed_in": "r²SCAN+rVV10", "before_relaxation": {"source": "a calculated one from the Alexandria database", "space_group": "C2/m", "cell": {"a": 8.044, "b": 13.932, "c": 9.336, "beta": 106.7}, "sites": [["Cs", "2a", 0, 0, 0], ["Cs", "4g", 0, 0.3329, 0], ["Pm", "4h", 0, 0.1666, 0.5], ["Sm", "2d", 0, 0.5, 0.5], ["Te", "4i", 0.2324, 0, 0.6937], ["Te", "8j", 0.2306, 0.3339, 0.6935]]}}, "values": {"formation_energy_eV_per_atom": -1.683, "energy_above_hull_meV_per_atom": 0, "band_gap_eV": 1.49, "gap_is_direct": false, "least_direct_gap_eV": 2.02, "density_g_per_cm3": 5.49, "volume_Å3_per_atom": 40.42, "magnetic_order_without_4f_moments": "none", "formation_energy_with_spin_orbit_eV_per_atom": -1.67, "band_gap_with_spin_orbit_eV": 1.2, "least_direct_gap_with_spin_orbit_eV": 1.89, "dimensions_of_bonding": 3, "is_polar": false, "nearest_neighbours_Å": {"Sm–Te": 3.16, "Pm–Te": 3.17, "Cs–Te": 3.78}, "neighbours": {"Cs1": "6 Te (4 at 3.78 and 2 at 3.79 Å)", "Cs2": "6 Te (4 at 3.78 and 2 at 3.79 Å)", "Pm": "6 Te at 3.17 Å [PmTe₆ octahedron, angles 87 to 93°]", "Sm": "6 Te at 3.16 Å [SmTe₆ octahedron]", "Te1": "1 Sm at 3.16 Å, 2 Pm at 3.17 Å and 3 Cs (2 at 3.78 and 1 at 3.79 Å)", "Te2": "1 Sm at 3.16 Å, 2 Pm at 3.17 Å and 3 Cs (2 at 3.78 and 1 at 3.79 Å)"}, "lowest_mixture_of_other_formulas": [{"formula": "CsPmTe2", "space_group": "R-3m", "share_of_atoms": 0.667, "formation_energy_eV_per_atom": -1.684, "structure_is_by_analogy": true}, {"formula": "CsSmTe2", "space_group": "R-3m", "share_of_atoms": 0.333, "formation_energy_eV_per_atom": -1.682, "structure_is_by_analogy": true}], "energy_above_that_mixture_meV_per_atom": 0}, "notes_on_the_results": {"notes": ["Through its 6 Te, Pm shares edges with 3 Pm and 3 Sm. Through its 6 Te, Sm shares edges with 6 Pm. That count leaves out Cs.", "No moments survive from a start with parallel spins.", "The band gap is indirect, from Γ to the zone-boundary point k = (0.5, 0.5, −0.5). The least direct gap lies at a point near k = (0.52, 0.3, −0.45). Here k is in the reciprocal axes of the conventional cell.", "In VASP's r²SCAN, the gap with spin–orbit coupling is 1.24 eV, against 1.54 eV without it. Its band edges weren't searched for again with spin–orbit coupling, so its gap with that may be too wide."], "on_the_method": {"known_error": "On compounds with a large volume per atom in our tests, it missed measured formation enthalpies by 0.06 eV per atom and volumes by 1.7% on average. Its competing phases and elements may have used any of our builds. Put on one zero, their energies agreed within 0.13 meV per atom in nine of ten, but about one magnetic run in fifty ended in another state."}}, "run_times": {"relaxation_and_ground_state": ["The learned potential PET-OMat, first guess at the structure, which DFT may not use (12 atoms): 9 s on 4 vCPUs (Intel Xeon).", "Our DFT code, r²SCAN+rVV10 single point (12 atoms, 3×3×3 k-mesh, spin-polarised): 59 s on 4 vCPUs (Intel Xeon).", "Our DFT code, r²SCAN+rVV10 relaxation, 2 runs (12 atoms): 9 s (100 k-points, 2 steps) and 15 s (3×3×3 k-mesh, 6 steps) on 16 vCPUs (Intel Xeon).", "Our DFT code, r²SCAN+rVV10 single point with band energies, 3 runs (12 atoms, 3×3×3 k-mesh): from 15 s (bands at 56 k-points) to 21 s (bands at 65 k-points) on 16 vCPUs (Intel Xeon), summing to 52 s."]}}